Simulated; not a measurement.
{"formula": "Ca2CoIrN2", "space_group": "Pmmm", "property": "electric field gradients and quadrupole couplings", "method": {"name": "r²SCAN", "program": "dft", "known_error": "These runs use the DFT code's usual PAW data, as the ground state did."}, "notes": ["The gradients are for atoms at rest. Vzz is the tensor's principal value of largest size. A coupling is the size of eQVzz/h, for the isotope's tabulated quadrupole moment Q (Stone, IAEA, INDC(NDS)-0833, 2021). A site's number counts its element's sites in the structure's order.", "Spin–orbit coupling is left out, which can move the gradients at and beside Ir. In our tests it moved some heavy elements' by next to nothing, and Bi's in Bi₂Se₃ by over half.", "The gradients are those of the magnetic state, whose order, uneven filling of the orbitals or slight distortion can give a site a gradient or an asymmetry that the structure's symmetry forbids. Where it makes a site's atoms differ, the largest is given. An NQR line leaves out the hyperfine field of that order, which would split it.", "The remaining notes are on the crystal's structure and ground state.", "r²SCAN can give a metal moments that are too large, or that the real one lacks, and can choose the wrong order."], "caution": "Some of these results are doubtful; see the notes after them.", "values": {"sites": {"Ca": {"Vzz_1e21_V_per_m2": 2.25, "asymmetry": 0.24, "isotope": "43Ca", "quadrupole_coupling_size_MHz": 2.22, "highest_NQR_line_MHz": 0.474}, "Co": {"Vzz_1e21_V_per_m2": -1.28, "asymmetry": 0.77, "isotope": "59Co", "quadrupole_coupling_size_MHz": 13.0, "highest_NQR_line_MHz": 2.6}, "Ir": {"Vzz_1e21_V_per_m2": -57.9, "asymmetry": 0.03, "Vzz_axis": "along b (towards a neighbouring N)", "isotope": "191Ir", "quadrupole_coupling_size_MHz": 1142, "highest_NQR_line_MHz": 571}, "N1": {"Vzz_1e21_V_per_m2": -4.72, "asymmetry": 0.17, "isotope": "14N", "quadrupole_coupling_size_MHz": 2.33, "highest_NQR_line_MHz": 1.85}, "N2": {"Vzz_1e21_V_per_m2": -2.38, "asymmetry": 0.31, "isotope": "14N", "quadrupole_coupling_size_MHz": 1.18, "highest_NQR_line_MHz": 0.974}}}, "structure": {"cell": {"a": 3.564, "b": 3.71, "c": 7.14}, "sites": [["Ca", "2q", 0, 0, 0.2455], ["Co", "1f", 0.5, 0.5, 0], ["Ir", "1h", 0.5, 0.5, 0.5], ["N", "1d", 0.5, 0, 0.5], ["N", "1e", 0, 0.5, 0]], "relaxed_in": "r²SCAN", "starting_structure": "a calculated one from the Open Quantum Materials Database"}, "ground_state": {"method": "r²SCAN", "program": "dft", "energy_above_hull_meV_per_atom": 1, "magnetic_order": "antiferromagnetic"}, "notes_on_the_results": {"notes": ["By Löwdin's projections in the DFT code, Ir's d orbitals hold 7.78 electrons, and dxy + dx²−y² − (dxz + dyz)/2 − dz² is +1.02, with z along the axis of Vzz. These counts move charge from anions to cations, so they compare only between sites with like neighbours, and to about 0.03 electron. A positive imbalance makes Vzz more positive, but uneven p orbitals, which aren't counted, often outweigh it.", "The gradient at Ir is less sure than the known error says.", "At Ca, Co, N1 and N2, a coarser mesh of k-points may change the gradient by up to a quarter, or by 0.04 × 10²¹ V/m² where it is small.", "The remaining notes are on the crystal's structure and ground state.", "Without a U, r²SCAN may turn an insulating nitride with moments into a metal: in our tests HSE06 opened a gap of over 0.3 eV in 12 of 40 such metals.", "Spin–orbit coupling takes the ground state's density of states at the Fermi level from 0.21 to 0.16 per eV per atom."]}, "run_times": {"this_property": ["r²SCAN single point with electric field gradients (12 atoms, 972 k-points, spin-polarised): 1.7 min on 16 vCPUs (Intel Xeon).", "r²SCAN single point with electric field gradients on a coarser k-mesh as a check (12 atoms, 512 k-points, spin-polarised): 4.2 min on 4 vCPUs (Intel Xeon).", "r²SCAN single point (12 atoms, 512 k-points, spin-polarised): 30 s on 16 vCPUs (AMD EPYC).", "Together these used 52 vCPU-minutes."]}}